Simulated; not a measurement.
{"formula": "BaAgP", "space_group": "P2_13", "property": "orbital make-up of the electronic states", "method": {"name": "r²SCAN+rVV10, with Löwdin's projections of the states", "program": "our DFT code", "known_error": "In our tests on 61 crystals, our DFT code and VASP agreed within 0.05 eV on a centre and 1 point on a share nine times in ten, but another choice of orbitals often changes a share by 10 to 60% of itself, and typically moves a centre by 0.1 eV, or by 0.3 for an early metal's d and 0.7 for a metal's p."}, "notes": ["Our DFT code projects the states on free atoms' orbitals, made orthogonal by Löwdin's method, and our own script averages over energy, so counts and shares are approximate.", "A shell's centre is the mean energy of the middle 80% of its filled states, over all its element's atoms, and its marks are the means around their 10% and 90% points. Its count includes its share of the bonds, so a formally empty shell has one too.", "Energies are from the valence-band top, and states are counted down to −12 eV, or −17 for Ba 5p and P 3p. A shell may have gaps between its marks, so its centre is a mean and needn't be a level. Weight in a distant band can pull a mark far out, and the centre too.", "The shares of the highest filled and the lowest empty state are means over any states that are degenerate with them. Those within 0.3 eV can differ, since a flatter band nearby can outweigh that state.", "The rest of the states lies in shells that aren't named, such as most elements' outer s, or in no orbital, as between the atoms. Most metals' empty p shells aren't projected on, so their neighbours' counts and shares take in part of that weight.", "The empty d shell of Ba is projected on for the shares, and not for the counts.", "The d shell of Ba is wide enough to take in part of the neighbours' states, so its weight in the filled states can be too high.", "These states are calculated without spin–orbit coupling, which would split Ba 5p."], "caution": "The crystal's structure or ground state is in some doubt; see the notes after the results.", "values": {"filled_shells": {"Ba 5p": {"electrons_per_atom": 6.0, "centre_eV": -13.4, "lower_mark_eV": -13.7, "upper_mark_eV": -12.6}, "Ag 4d": {"electrons_per_atom": 9.8, "centre_eV": -4.63, "lower_mark_eV": -5.2, "upper_mark_eV": -3.4}, "P 3p": {"electrons_per_atom": 4.6, "centre_eV": -2.1, "lower_mark_eV": -5.1, "upper_mark_eV": -0.4}}, "shares_within_0.3_eV_of_the_valence_band_top_percent": {"P 3p": 61, "Ba 5d": 17, "Ag 4d": 15, "the rest": 7}, "shares_within_0.3_eV_of_the_conduction_band_bottom_percent": {"Ba 5d": 65, "P 3p": 5, "Ag 4d": 2, "the rest": 28}, "shares_of_the_highest_filled_state_percent": {"P 3p": 70, "Ag 4d": 14, "Ba 5d": 9, "the rest": 7}, "shares_of_the_lowest_empty_state_percent": {"Ba 5d": 68, "P 3p": 3, "Ag 4d": 2, "the rest": 27}}, "structure": {"cell": {"a": 6.825}, "sites": [["Ba", "4a", 0.0864, 0.0864, 0.0864], ["Ag", "4a", 0.3992, 0.3992, 0.3992], ["P", "4a", 0.8116, 0.8116, 0.8116]], "relaxed_in": "r²SCAN+rVV10", "starting_structure": "a calculated one from the Alexandria database"}, "ground_state": {"method": "r²SCAN+rVV10", "program": "our DFT code", "energy_above_hull_meV_per_atom": 58, "magnetic_order": "none"}, "notes_on_the_results": {"notes": ["The highest energy at which Ba 5p holds most of the states is −13.12 eV, and the next band begins 2.65 eV above that.", "The remaining notes are on the crystal's structure and ground state.", "The crystal lies 58 meV per atom above another structure of this formula, a measured one (COD 7209317) in space group P6_3/mmc.", "At its size, the gap in r²SCAN+rVV10 is typically 20 to 40% too narrow, by our tests, and can be under half the real one."]}, "run_times": {"this_property": ["Our DFT code, r²SCAN+rVV10 single point with density of states, 2 runs (12 atoms, 4×4×4 k-mesh, 8×8×8 k-mesh for the density of states): 24 to 57 s each on 16 vCPUs (Intel Xeon).", "Of these, the runs added for the analysis of the shells (methods run: r²SCAN+rVV10) used 15 vCPU-minutes.", "Of these, the runs added for the analysis of the band edges (methods run: r²SCAN+rVV10) used 6.4 vCPU-minutes.", "A calculation may also rest on runs that weren't added for it."]}}